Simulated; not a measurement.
{"series": "On α-PdCl₂(110), one Pd atom takes one Me₂amd after another", "what_changes": "their number", "about": "These values are gathered from the members' own records, and the series may have further members that aren't given here. A pair of members is compared in the methods that have both. The methods disagree on it if two put it in opposite orders, each by more than any stated margin, and it's otherwise too close to tell if one is within that margin. Signs are counted likewise. A percentage is null where the mean size is within the margin. Agreement between methods doesn't show that they're right.", "quantities": [{"quantity": "the energy to take up the last ligand from its acid, in eV", "methods_and_checks": ["A model of a step in thermal atomic layer etching. Materials and reagents are varied systematically, so this pair needn't be a known or workable etch. Each value is the energy of its equation's right side less the left, so a large positive one is a very unfavourable step. What isn't in square brackets is a gas. Each gas is the one written molecule, though some would condense or form dimers, as those of Al and Ga do strongly. Plane-wave PAW DFT, with no zero-point terms. Learned potentials proposed the structures, r²SCAN+rVV10 converged them, and any other method is a single point on those. RPBE has no dispersion term, so can put a state that dispersion binds, as it does a large adsorbed molecule, far too high. This sort missed our check against the temperatures at which chlorosilanes and TiCl₄ begin to etch fluoride powders, which tests only an order. Over 17 cases, the energy of an atom's whole removal from one flat face in r²SCAN+rVV10 put 28 of 38 like pairs (74%) in the measured order, where the mark was 75% and chance gives 50%. Those cases rest on seven slabs, and no other ligand or sort of surface was tested. With two or more ligands on the atom, one search alone can miss a far lower form. "], "members": [{"member": "1", "note": "[surface] + H(Me₂amd) → [Pd with 1 Me₂amd] + HCl. Me₂amd is N,N'-dimethylacetamidinate.", "r²SCAN+rVV10": 0.31, "HSE06-D3(BJ)": 0.47, "rev-vdW-DF2": 0.19, "RPBE": 0.52}, {"member": "2", "note": "[Pd with 1 Me₂amd] + H(Me₂amd) → [Pd with 2 Me₂amd] + HCl. Me₂amd is N,N'-dimethylacetamidinate.", "r²SCAN+rVV10": 0.16, "HSE06-D3(BJ)": 0.23, "rev-vdW-DF2": 0.14, "RPBE": 0.47}], "agreement": {"margin": 0.03, "all methods but RPBE": {"on_each_member's_sign": {"agree": 2, "disagree": 0}, "on_each_pair's_order": {"agree": 1, "disagree": 0}}, "all methods": {"on_each_member's_sign": {"agree": 2, "disagree": 0}, "on_each_pair's_order": {"agree": 1, "disagree": 0}}, "HSE06-D3(BJ) against r²SCAN+rVV10": {"on_each_member's_sign": {"agree": 2, "disagree": 0}, "on_each_pair's_order": {"agree": 1, "disagree": 0}, "mean_difference": 0.115, "mean_absolute_difference_as_percent_of_the_mean_size": 48.9, "mean_absolute_difference_in_changes_between_members_as_percent_of_their_mean_size": 60.0}, "rev-vdW-DF2 against r²SCAN+rVV10": {"on_each_member's_sign": {"agree": 2, "disagree": 0}, "on_each_pair's_order": {"agree": 1, "disagree": 0}, "mean_difference": -0.07, "mean_absolute_difference_as_percent_of_the_mean_size": 29.8, "mean_absolute_difference_in_changes_between_members_as_percent_of_their_mean_size": 66.7}, "RPBE against r²SCAN+rVV10": {"on_each_member's_sign": {"agree": 2, "disagree": 0}, "on_each_pair's_order": {"agree": 1, "disagree": 0}, "mean_difference": 0.26, "mean_absolute_difference_as_percent_of_the_mean_size": 110.6, "mean_absolute_difference_in_changes_between_members_as_percent_of_their_mean_size": 66.7}}}, {"quantity": "the energy for the atom to leave with its ligands, in eV", "methods_and_checks": ["A model of a step in thermal atomic layer etching. Materials and reagents are varied systematically, so this pair needn't be a known or workable etch. Each value is the energy of its equation's right side less the left, so a large positive one is a very unfavourable step. What isn't in square brackets is a gas. Each gas is the one written molecule, though some would condense or form dimers, as those of Al and Ga do strongly. Plane-wave PAW DFT, with no zero-point terms. Learned potentials proposed the structures, r²SCAN+rVV10 converged them, and any other method is a single point on those. RPBE has no dispersion term, so can put a state that dispersion binds, as it does a large adsorbed molecule, far too high. This sort missed our check against the temperatures at which chlorosilanes and TiCl₄ begin to etch fluoride powders, which tests only an order. Over 17 cases, the energy of an atom's whole removal from one flat face in r²SCAN+rVV10 put 28 of 38 like pairs (74%) in the measured order, where the mark was 75% and chance gives 50%. Those cases rest on seven slabs, and no other ligand or sort of surface was tested. With two or more ligands on the atom, one search alone can miss a far lower form. "], "members": [{"member": "1", "note": "[Pd with 1 Me₂amd] → [vacancy] + PdCl(Me₂amd). In r²SCAN+rVV10 the vacancy can heal by 1.3 eV.", "r²SCAN+rVV10": 4.32, "HSE06-D3(BJ)": 4.48, "rev-vdW-DF2": 3.75, "RPBE": 1.42}, {"member": "2", "note": "[Pd with 2 Me₂amd] → [vacancy] + Pd(Me₂amd)₂. In r²SCAN+rVV10 the vacancy can heal by 1.3 eV.", "r²SCAN+rVV10": 3.98, "HSE06-D3(BJ)": 4.12, "rev-vdW-DF2": 3.39, "RPBE": 1.01}], "agreement": {"margin": 0.03, "all methods but RPBE": {"on_each_member's_sign": {"agree": 2, "disagree": 0}, "on_each_pair's_order": {"agree": 1, "disagree": 0}}, "all methods": {"on_each_member's_sign": {"agree": 2, "disagree": 0}, "on_each_pair's_order": {"agree": 1, "disagree": 0}}, "HSE06-D3(BJ) against r²SCAN+rVV10": {"on_each_member's_sign": {"agree": 2, "disagree": 0}, "on_each_pair's_order": {"agree": 1, "disagree": 0}, "mean_difference": 0.15, "mean_absolute_difference_as_percent_of_the_mean_size": 3.6, "mean_absolute_difference_in_changes_between_members_as_percent_of_their_mean_size": 5.9}, "rev-vdW-DF2 against r²SCAN+rVV10": {"on_each_member's_sign": {"agree": 2, "disagree": 0}, "on_each_pair's_order": {"agree": 1, "disagree": 0}, "mean_difference": -0.58, "mean_absolute_difference_as_percent_of_the_mean_size": 14.0, "mean_absolute_difference_in_changes_between_members_as_percent_of_their_mean_size": 5.9}, "RPBE against r²SCAN+rVV10": {"on_each_member's_sign": {"agree": 2, "disagree": 0}, "on_each_pair's_order": {"agree": 1, "disagree": 0}, "mean_difference": -2.94, "mean_absolute_difference_as_percent_of_the_mean_size": 70.7, "mean_absolute_difference_in_changes_between_members_as_percent_of_their_mean_size": 20.6}}}, {"quantity": "the energy of the whole removal from this site, in eV", "methods_and_checks": ["A model of a step in thermal atomic layer etching. Materials and reagents are varied systematically, so this pair needn't be a known or workable etch. Each value is the energy of its equation's right side less the left, so a large positive one is a very unfavourable step. What isn't in square brackets is a gas. Each gas is the one written molecule, though some would condense or form dimers, as those of Al and Ga do strongly. Plane-wave PAW DFT, with no zero-point terms. Learned potentials proposed the structures, r²SCAN+rVV10 converged them, and any other method is a single point on those. RPBE has no dispersion term, so can put a state that dispersion binds, as it does a large adsorbed molecule, far too high. This sort missed our check against the temperatures at which chlorosilanes and TiCl₄ begin to etch fluoride powders, which tests only an order. Over 17 cases, the energy of an atom's whole removal from one flat face in r²SCAN+rVV10 put 28 of 38 like pairs (74%) in the measured order, where the mark was 75% and chance gives 50%. Those cases rest on seven slabs, and no other ligand or sort of surface was tested. With two or more ligands on the atom, one search alone can miss a far lower form. "], "members": [{"member": "1", "note": "[surface] + H(Me₂amd) → [vacancy] + PdCl(Me₂amd) + HCl. In r²SCAN+rVV10 the vacancy can heal by 1.3 eV.", "r²SCAN+rVV10": 4.62, "HSE06-D3(BJ)": 4.95, "rev-vdW-DF2": 3.94, "RPBE": 1.93}, {"member": "2", "note": "[surface] + 2 H(Me₂amd) → [vacancy] + Pd(Me₂amd)₂ + 2 HCl. In r²SCAN+rVV10 the vacancy can heal by 1.3 eV.", "r²SCAN+rVV10": 4.45, "HSE06-D3(BJ)": 4.81, "rev-vdW-DF2": 3.73, "RPBE": 2.0}], "agreement": {"margin": 0.03, "all methods but RPBE": {"on_each_member's_sign": {"agree": 2, "disagree": 0}, "on_each_pair's_order": {"agree": 1, "disagree": 0}}, "all methods": {"on_each_member's_sign": {"agree": 2, "disagree": 0}, "on_each_pair's_order": {"agree": 0, "disagree": 1}}, "HSE06-D3(BJ) against r²SCAN+rVV10": {"on_each_member's_sign": {"agree": 2, "disagree": 0}, "on_each_pair's_order": {"agree": 1, "disagree": 0}, "mean_difference": 0.345, "mean_absolute_difference_as_percent_of_the_mean_size": 7.6, "mean_absolute_difference_in_changes_between_members_as_percent_of_their_mean_size": 17.6}, "rev-vdW-DF2 against r²SCAN+rVV10": {"on_each_member's_sign": {"agree": 2, "disagree": 0}, "on_each_pair's_order": {"agree": 1, "disagree": 0}, "mean_difference": -0.7, "mean_absolute_difference_as_percent_of_the_mean_size": 15.4, "mean_absolute_difference_in_changes_between_members_as_percent_of_their_mean_size": 23.5}, "RPBE against r²SCAN+rVV10": {"on_each_member's_sign": {"agree": 2, "disagree": 0}, "on_each_pair's_order": {"agree": 0, "disagree": 1}, "mean_difference": -2.57, "mean_absolute_difference_as_percent_of_the_mean_size": 56.7, "mean_absolute_difference_in_changes_between_members_as_percent_of_their_mean_size": 141.2}}}, {"quantity": "the energy of the whole removal from the bulk crystal, in eV", "methods_and_checks": ["A model of a step in thermal atomic layer etching. Materials and reagents are varied systematically, so this pair needn't be a known or workable etch. Each value is the energy of its equation's right side less the left, so a large positive one is a very unfavourable step. What isn't in square brackets is a gas. Each gas is the one written molecule, though some would condense or form dimers, as those of Al and Ga do strongly. Plane-wave PAW DFT, with no zero-point terms. Learned potentials proposed the structures, r²SCAN+rVV10 converged them, and any other method is a single point on those. RPBE has no dispersion term, so can put a state that dispersion binds, as it does a large adsorbed molecule, far too high. This sort missed our check against the temperatures at which chlorosilanes and TiCl₄ begin to etch fluoride powders, which tests only an order. Over 17 cases, the energy of an atom's whole removal from one flat face in r²SCAN+rVV10 put 28 of 38 like pairs (74%) in the measured order, where the mark was 75% and chance gives 50%. Those cases rest on seven slabs, and no other ligand or sort of surface was tested. With two or more ligands on the atom, one search alone can miss a far lower form. "], "members": [{"member": "1", "note": "[Pd's share of the crystal] + H(Me₂amd) → PdCl(Me₂amd) + HCl.", "r²SCAN+rVV10": 2.33, "HSE06-D3(BJ)": 2.41, "rev-vdW-DF2": 2.01, "RPBE": 1.04}, {"member": "2", "note": "[Pd's share of the crystal] + 2 H(Me₂amd) → Pd(Me₂amd)₂ + 2 HCl.", "r²SCAN+rVV10": 2.15, "HSE06-D3(BJ)": 2.27, "rev-vdW-DF2": 1.8, "RPBE": 1.1}], "agreement": {"margin": 0.03, "all methods but RPBE": {"on_each_member's_sign": {"agree": 2, "disagree": 0}, "on_each_pair's_order": {"agree": 1, "disagree": 0}}, "all methods": {"on_each_member's_sign": {"agree": 2, "disagree": 0}, "on_each_pair's_order": {"agree": 0, "disagree": 1}}, "HSE06-D3(BJ) against r²SCAN+rVV10": {"on_each_member's_sign": {"agree": 2, "disagree": 0}, "on_each_pair's_order": {"agree": 1, "disagree": 0}, "mean_difference": 0.1, "mean_absolute_difference_as_percent_of_the_mean_size": 4.5, "mean_absolute_difference_in_changes_between_members_as_percent_of_their_mean_size": 22.2}, "rev-vdW-DF2 against r²SCAN+rVV10": {"on_each_member's_sign": {"agree": 2, "disagree": 0}, "on_each_pair's_order": {"agree": 1, "disagree": 0}, "mean_difference": -0.335, "mean_absolute_difference_as_percent_of_the_mean_size": 15.0, "mean_absolute_difference_in_changes_between_members_as_percent_of_their_mean_size": 16.7}, "RPBE against r²SCAN+rVV10": {"on_each_member's_sign": {"agree": 2, "disagree": 0}, "on_each_pair's_order": {"agree": 0, "disagree": 1}, "mean_difference": -1.17, "mean_absolute_difference_as_percent_of_the_mean_size": 52.2, "mean_absolute_difference_in_changes_between_members_as_percent_of_their_mean_size": 133.3}}}]}